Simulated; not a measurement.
{"series": "on several surfaces: SiMe₃Cl binds at X–H and loses Cl as HCl", "what_changes": "the surface", "about": "These values are gathered from the members' own records, and the series may have further members that aren't given here. A pair of members is compared in the methods that have both. The methods disagree on it if two put it in opposite orders, each by more than any stated margin, and it's otherwise too close to tell if one is within that margin. Signs are counted likewise. A percentage is null where the mean size is within the margin. Agreement between methods doesn't show that they're right.", "quantities": [{"quantity": "the barrier from the lowest earlier minimum on the surface to the saddle, in eV", "methods_and_checks": [{"for": ["Si(100)-(2×1), with one H on each dimer atom"], "about": "Plane-wave PAW DFT on slabs in the DFT code, with no zero-point terms. A learned potential proposed the structures, r²SCAN+rVV10 converged them, and any other method is a single point on those. This sort of step hasn't been checked against measurements. Where 17 of our saddles' energies from the gas were set against experiments, mostly for small molecules on silicon and metals, r²SCAN+rVV10 was off by 0.38 eV on average (70% of their mean size), and too low in 16. On the same structures the error was 0.30 eV (55%) in rev-vdW-DF2, 0.28 eV (51%) in RPBE. RPBE has no dispersion term, so can put a state that dispersion binds, as it does a large adsorbed molecule, far too high. The methods' agreement is therefore also counted without it. A value “on a cluster” is a hybrid's on the slab, corrected to the named method on a cluster that is cut from it, and so isn't independent of that hybrid's."}, {"for": ["amorphous SiO₂ with 4.1 OH per nm²", "α-cristobalite SiO₂(101) with 4.9 single silanols per nm²", "β-Si₃N₄(0001) with 6.0 NH₂ and 6.0 NH per nm²"], "about": "Plane-wave PAW DFT on slabs in the DFT code, with no zero-point terms. A learned potential proposed the structures, r²SCAN+rVV10 converged them, and any other method is a single point on those. This sort of step missed our check against measurements. Against 4 measured apparent activation energies, of silanes with silica's OH and of water with Al–CH₃, with zero-point terms added, r²SCAN+rVV10 was off by 0.27 eV on average (31% of their mean size), and too low in 2. On the same structures the error was 0.26 eV (30%) in HSE06-D3(BJ), 0.28 eV (33%) in rev-vdW-DF2, 0.48 eV (56%) in RPBE. Of 5 differences over 0.3 eV between those cases, r²SCAN+rVV10 had the right sign in 3, and was off by 0.45 eV (55%) on average. One reference was measured in supercritical CO₂, and one is our slope through two measured rates. No barrier of a metal precursor, or on a nitride, was checked. As a rough test of energies, one molecule's ligand exchanges in r²SCAN+rVV10 released this share of a whole cycle's measured heat, which includes the film's condensation: 72% for Al₂O₃. RPBE has no dispersion term, so can put a state that dispersion binds, as it does a large adsorbed molecule, far too high. The methods' agreement is therefore also counted without it. A value “on a cluster” is a hybrid's on the slab, corrected to the named method on a cluster that is cut from it, and so isn't independent of that hybrid's."}, {"for": ["hydroxylated monoclinic HfO₂(-111), with 2.3 terminal OH and 2.3 bridging OH per nm²", "hydroxylated α-Al₂O₃(0001), with 15.3 bridging OH per nm²"], "about": "Plane-wave PAW DFT on slabs in the DFT code, with no zero-point terms. A learned potential proposed the structures, r²SCAN+rVV10 converged them, and any other method is a single point on those. This sort of step missed our check against measurements. Against 4 measured apparent activation energies, of silanes with silica's OH and of water with Al–CH₃, with zero-point terms added, r²SCAN+rVV10 was off by 0.27 eV on average (31% of their mean size), and too low in 2. On the same structures the error was 0.26 eV (30%) in HSE06-D3(BJ), 0.28 eV (33%) in rev-vdW-DF2, 0.48 eV (56%) in RPBE. Of 5 differences over 0.3 eV between those cases, r²SCAN+rVV10 had the right sign in 3, and was off by 0.45 eV (55%) on average. One reference was measured in supercritical CO₂, and one is our slope through two measured rates. No barrier of a metal precursor, or on a nitride, was checked. As a rough test of energies, one molecule's ligand exchanges in r²SCAN+rVV10 released this share of a whole cycle's measured heat, which includes the film's condensation: 72% for Al₂O₃. RPBE has no dispersion term, so can put a state that dispersion binds, as it does a large adsorbed molecule, far too high. The methods' agreement is therefore also counted without it."}], "members": [{"member": "Si(100)-(2×1), with one H on each dimer atom", "r²SCAN+rVV10": 1.85, "CCSD(T) on a cluster": 2.08, "HSE06-D3(BJ)": 1.83, "rev-vdW-DF2": 1.72, "RPBE": 2.31, "ωB97M-V": 2.07}, {"member": "amorphous SiO₂ with 4.1 OH per nm²", "note": "It lies at whichever site of one amorphous patch its own search chose, so a difference from another member can be that of their sites.", "r²SCAN+rVV10": 1.25, "CCSD(T) on a cluster": 1.38, "HSE06-D3(BJ)": 1.42, "rev-vdW-DF2": 1.29, "RPBE": 1.31, "ωB97M-V": 1.3}, {"member": "hydroxylated monoclinic HfO₂(-111), with 2.3 terminal OH and 2.3 bridging OH per nm²", "note": "Its own record lists a doubt. Its barrier is out of a deeper well, in which a ligand has passed to the surface. Its saddle is very loose, or another motion's.", "r²SCAN+rVV10": 1.11, "HSE06-D3(BJ)": 1.08, "rev-vdW-DF2": 1.01, "RPBE": 0.98, "ωB97M-V": 1.19}, {"member": "hydroxylated α-Al₂O₃(0001), with 15.3 bridging OH per nm²", "note": "Its own record lists a doubt.", "r²SCAN+rVV10": 1.76, "HSE06-D3(BJ)": 1.77, "rev-vdW-DF2": 1.69, "RPBE": 2.14, "ωB97M-V": 1.77}, {"member": "α-cristobalite SiO₂(101) with 4.9 single silanols per nm²", "r²SCAN+rVV10": 1.03, "CCSD(T) on a cluster": 1.12, "HSE06-D3(BJ)": 1.09, "rev-vdW-DF2": 1.0, "RPBE": 1.27, "ωB97M-V": 1.05}, {"member": "β-Si₃N₄(0001) with 6.0 NH₂ and 6.0 NH per nm²", "r²SCAN+rVV10": 1.04, "CCSD(T) on a cluster": 1.06, "HSE06-D3(BJ)": 1.02, "rev-vdW-DF2": 1.04, "RPBE": 1.66, "ωB97M-V": 1.1}], "agreement": {"margin": 0.03, "all methods but CCSD(T) on a cluster and RPBE": {"on_each_member's_sign": {"agree": 6, "disagree": 0}, "on_each_pair's_order": {"agree": 11, "disagree": 1, "too_close_to_tell": 3}}, "all methods": {"on_each_member's_sign": {"agree": 6, "disagree": 0}, "on_each_pair's_order": {"agree": 10, "disagree": 4, "too_close_to_tell": 1}}, "HSE06-D3(BJ) against r²SCAN+rVV10": {"on_each_member's_sign": {"agree": 6, "disagree": 0}, "on_each_pair's_order": {"agree": 13, "disagree": 0, "too_close_to_tell": 2}, "mean_difference": 0.0283, "mean_absolute_difference_as_percent_of_the_mean_size": 3.9, "mean_absolute_difference_in_changes_between_members_as_percent_of_their_mean_size": 19.8}, "rev-vdW-DF2 against r²SCAN+rVV10": {"on_each_member's_sign": {"agree": 6, "disagree": 0}, "on_each_pair's_order": {"agree": 11, "disagree": 0, "too_close_to_tell": 4}, "mean_difference": -0.0483, "mean_absolute_difference_as_percent_of_the_mean_size": 4.6, "mean_absolute_difference_in_changes_between_members_as_percent_of_their_mean_size": 18.6}, "ωB97M-V against r²SCAN+rVV10": {"on_each_member's_sign": {"agree": 6, "disagree": 0}, "on_each_pair's_order": {"agree": 14, "disagree": 0, "too_close_to_tell": 1}, "mean_difference": 0.0733, "mean_absolute_difference_as_percent_of_the_mean_size": 5.5, "mean_absolute_difference_in_changes_between_members_as_percent_of_their_mean_size": 19.4}, "RPBE against r²SCAN+rVV10": {"on_each_member's_sign": {"agree": 6, "disagree": 0}, "on_each_pair's_order": {"agree": 11, "disagree": 3, "too_close_to_tell": 1}, "mean_difference": 0.272, "mean_absolute_difference_as_percent_of_the_mean_size": 23.5, "mean_absolute_difference_in_changes_between_members_as_percent_of_their_mean_size": 79.5}, "CCSD(T) on a cluster against r²SCAN+rVV10": {"on_each_member's_sign": {"agree": 4, "disagree": 0}, "on_each_pair's_order": {"agree": 5, "disagree": 0, "too_close_to_tell": 1}, "mean_difference": 0.117, "mean_absolute_difference_as_percent_of_the_mean_size": 9.1, "mean_absolute_difference_in_changes_between_members_as_percent_of_their_mean_size": 25.1}}}, {"quantity": "the largest rise on the whole way from the reactants to the products, any desorption included, in eV", "methods_and_checks": [{"for": ["Si(100)-(2×1), with one H on each dimer atom"], "about": "Plane-wave PAW DFT on slabs in the DFT code, with no zero-point terms. A learned potential proposed the structures, r²SCAN+rVV10 converged them, and any other method is a single point on those. This sort of step hasn't been checked against measurements. Where 17 of our saddles' energies from the gas were set against experiments, mostly for small molecules on silicon and metals, r²SCAN+rVV10 was off by 0.38 eV on average (70% of their mean size), and too low in 16. On the same structures the error was 0.30 eV (55%) in rev-vdW-DF2, 0.28 eV (51%) in RPBE. RPBE has no dispersion term, so can put a state that dispersion binds, as it does a large adsorbed molecule, far too high. The methods' agreement is therefore also counted without it. A value “on a cluster” is a hybrid's on the slab, corrected to the named method on a cluster that is cut from it, and so isn't independent of that hybrid's."}, {"for": ["amorphous SiO₂ with 4.1 OH per nm²", "α-cristobalite SiO₂(101) with 4.9 single silanols per nm²", "β-Si₃N₄(0001) with 6.0 NH₂ and 6.0 NH per nm²"], "about": "Plane-wave PAW DFT on slabs in the DFT code, with no zero-point terms. A learned potential proposed the structures, r²SCAN+rVV10 converged them, and any other method is a single point on those. This sort of step missed our check against measurements. Against 4 measured apparent activation energies, of silanes with silica's OH and of water with Al–CH₃, with zero-point terms added, r²SCAN+rVV10 was off by 0.27 eV on average (31% of their mean size), and too low in 2. On the same structures the error was 0.26 eV (30%) in HSE06-D3(BJ), 0.28 eV (33%) in rev-vdW-DF2, 0.48 eV (56%) in RPBE. Of 5 differences over 0.3 eV between those cases, r²SCAN+rVV10 had the right sign in 3, and was off by 0.45 eV (55%) on average. One reference was measured in supercritical CO₂, and one is our slope through two measured rates. No barrier of a metal precursor, or on a nitride, was checked. As a rough test of energies, one molecule's ligand exchanges in r²SCAN+rVV10 released this share of a whole cycle's measured heat, which includes the film's condensation: 72% for Al₂O₃. RPBE has no dispersion term, so can put a state that dispersion binds, as it does a large adsorbed molecule, far too high. The methods' agreement is therefore also counted without it. A value “on a cluster” is a hybrid's on the slab, corrected to the named method on a cluster that is cut from it, and so isn't independent of that hybrid's."}, {"for": ["hydroxylated monoclinic HfO₂(-111), with 2.3 terminal OH and 2.3 bridging OH per nm²", "hydroxylated α-Al₂O₃(0001), with 15.3 bridging OH per nm²"], "about": "Plane-wave PAW DFT on slabs in the DFT code, with no zero-point terms. A learned potential proposed the structures, r²SCAN+rVV10 converged them, and any other method is a single point on those. This sort of step missed our check against measurements. Against 4 measured apparent activation energies, of silanes with silica's OH and of water with Al–CH₃, with zero-point terms added, r²SCAN+rVV10 was off by 0.27 eV on average (31% of their mean size), and too low in 2. On the same structures the error was 0.26 eV (30%) in HSE06-D3(BJ), 0.28 eV (33%) in rev-vdW-DF2, 0.48 eV (56%) in RPBE. Of 5 differences over 0.3 eV between those cases, r²SCAN+rVV10 had the right sign in 3, and was off by 0.45 eV (55%) on average. One reference was measured in supercritical CO₂, and one is our slope through two measured rates. No barrier of a metal precursor, or on a nitride, was checked. As a rough test of energies, one molecule's ligand exchanges in r²SCAN+rVV10 released this share of a whole cycle's measured heat, which includes the film's condensation: 72% for Al₂O₃. RPBE has no dispersion term, so can put a state that dispersion binds, as it does a large adsorbed molecule, far too high. The methods' agreement is therefore also counted without it."}], "members": [{"member": "Si(100)-(2×1), with one H on each dimer atom", "r²SCAN+rVV10": 1.85, "CCSD(T) on a cluster": 2.08, "HSE06-D3(BJ)": 1.83, "rev-vdW-DF2": 1.72, "RPBE": 2.6, "ωB97M-V": 2.07}, {"member": "amorphous SiO₂ with 4.1 OH per nm²", "note": "It lies at whichever site of one amorphous patch its own search chose, so a difference from another member can be that of their sites.", "r²SCAN+rVV10": 1.25, "CCSD(T) on a cluster": 1.38, "HSE06-D3(BJ)": 1.42, "rev-vdW-DF2": 1.29, "RPBE": 1.46, "ωB97M-V": 1.3}, {"member": "hydroxylated monoclinic HfO₂(-111), with 2.3 terminal OH and 2.3 bridging OH per nm²", "note": "Its own record lists a doubt. Its barrier is out of a deeper well, in which a ligand has passed to the surface.", "r²SCAN+rVV10": 1.25, "HSE06-D3(BJ)": 1.27, "rev-vdW-DF2": 1.08, "RPBE": 1.28, "ωB97M-V": 1.26}, {"member": "hydroxylated α-Al₂O₃(0001), with 15.3 bridging OH per nm²", "note": "Its own record lists a doubt.", "r²SCAN+rVV10": 1.76, "HSE06-D3(BJ)": 1.77, "rev-vdW-DF2": 1.69, "RPBE": 2.31, "ωB97M-V": 1.77}, {"member": "α-cristobalite SiO₂(101) with 4.9 single silanols per nm²", "r²SCAN+rVV10": 1.03, "CCSD(T) on a cluster": 1.12, "HSE06-D3(BJ)": 1.09, "rev-vdW-DF2": 1.0, "RPBE": 1.38, "ωB97M-V": 1.05}, {"member": "β-Si₃N₄(0001) with 6.0 NH₂ and 6.0 NH per nm²", "r²SCAN+rVV10": 1.04, "CCSD(T) on a cluster": 1.06, "HSE06-D3(BJ)": 1.02, "rev-vdW-DF2": 1.04, "RPBE": 1.83, "ωB97M-V": 1.1}], "agreement": {"margin": 0.03, "all methods but CCSD(T) on a cluster and RPBE": {"on_each_member's_sign": {"agree": 6, "disagree": 0}, "on_each_pair's_order": {"agree": 12, "disagree": 1, "too_close_to_tell": 2}}, "all methods": {"on_each_member's_sign": {"agree": 6, "disagree": 0}, "on_each_pair's_order": {"agree": 9, "disagree": 4, "too_close_to_tell": 2}}, "HSE06-D3(BJ) against r²SCAN+rVV10": {"on_each_member's_sign": {"agree": 6, "disagree": 0}, "on_each_pair's_order": {"agree": 13, "disagree": 0, "too_close_to_tell": 2}, "mean_difference": 0.0367, "mean_absolute_difference_as_percent_of_the_mean_size": 3.7, "mean_absolute_difference_in_changes_between_members_as_percent_of_their_mean_size": 19.2}, "rev-vdW-DF2 against r²SCAN+rVV10": {"on_each_member's_sign": {"agree": 6, "disagree": 0}, "on_each_pair's_order": {"agree": 12, "disagree": 0, "too_close_to_tell": 3}, "mean_difference": -0.06, "mean_absolute_difference_as_percent_of_the_mean_size": 5.4, "mean_absolute_difference_in_changes_between_members_as_percent_of_their_mean_size": 23.6}, "ωB97M-V against r²SCAN+rVV10": {"on_each_member's_sign": {"agree": 6, "disagree": 0}, "on_each_pair's_order": {"agree": 13, "disagree": 0, "too_close_to_tell": 2}, "mean_difference": 0.0617, "mean_absolute_difference_as_percent_of_the_mean_size": 4.5, "mean_absolute_difference_in_changes_between_members_as_percent_of_their_mean_size": 19.6}, "RPBE against r²SCAN+rVV10": {"on_each_member's_sign": {"agree": 6, "disagree": 0}, "on_each_pair's_order": {"agree": 10, "disagree": 3, "too_close_to_tell": 2}, "mean_difference": 0.447, "mean_absolute_difference_as_percent_of_the_mean_size": 32.8, "mean_absolute_difference_in_changes_between_members_as_percent_of_their_mean_size": 89.8}, "CCSD(T) on a cluster against r²SCAN+rVV10": {"on_each_member's_sign": {"agree": 4, "disagree": 0}, "on_each_pair's_order": {"agree": 5, "disagree": 0, "too_close_to_tell": 1}, "mean_difference": 0.117, "mean_absolute_difference_as_percent_of_the_mean_size": 9.1, "mean_absolute_difference_in_changes_between_members_as_percent_of_their_mean_size": 25.1}}}, {"quantity": "the saddle's energy from the gas, in eV", "methods_and_checks": [{"for": ["Si(100)-(2×1), with one H on each dimer atom"], "about": "Plane-wave PAW DFT on slabs in the DFT code, with no zero-point terms. A learned potential proposed the structures, r²SCAN+rVV10 converged them, and any other method is a single point on those. This sort of step hasn't been checked against measurements. Where 17 of our saddles' energies from the gas were set against experiments, mostly for small molecules on silicon and metals, r²SCAN+rVV10 was off by 0.38 eV on average (70% of their mean size), and too low in 16. On the same structures the error was 0.30 eV (55%) in rev-vdW-DF2, 0.28 eV (51%) in RPBE. RPBE has no dispersion term, so can put a state that dispersion binds, as it does a large adsorbed molecule, far too high. The methods' agreement is therefore also counted without it. A value “on a cluster” is a hybrid's on the slab, corrected to the named method on a cluster that is cut from it, and so isn't independent of that hybrid's."}, {"for": ["amorphous SiO₂ with 4.1 OH per nm²", "α-cristobalite SiO₂(101) with 4.9 single silanols per nm²", "β-Si₃N₄(0001) with 6.0 NH₂ and 6.0 NH per nm²"], "about": "Plane-wave PAW DFT on slabs in the DFT code, with no zero-point terms. A learned potential proposed the structures, r²SCAN+rVV10 converged them, and any other method is a single point on those. This sort of step missed our check against measurements. Against 4 measured apparent activation energies, of silanes with silica's OH and of water with Al–CH₃, with zero-point terms added, r²SCAN+rVV10 was off by 0.27 eV on average (31% of their mean size), and too low in 2. On the same structures the error was 0.26 eV (30%) in HSE06-D3(BJ), 0.28 eV (33%) in rev-vdW-DF2, 0.48 eV (56%) in RPBE. Of 5 differences over 0.3 eV between those cases, r²SCAN+rVV10 had the right sign in 3, and was off by 0.45 eV (55%) on average. One reference was measured in supercritical CO₂, and one is our slope through two measured rates. No barrier of a metal precursor, or on a nitride, was checked. As a rough test of energies, one molecule's ligand exchanges in r²SCAN+rVV10 released this share of a whole cycle's measured heat, which includes the film's condensation: 72% for Al₂O₃. RPBE has no dispersion term, so can put a state that dispersion binds, as it does a large adsorbed molecule, far too high. The methods' agreement is therefore also counted without it. A value “on a cluster” is a hybrid's on the slab, corrected to the named method on a cluster that is cut from it, and so isn't independent of that hybrid's."}, {"for": ["hydroxylated monoclinic HfO₂(-111), with 2.3 terminal OH and 2.3 bridging OH per nm²", "hydroxylated α-Al₂O₃(0001), with 15.3 bridging OH per nm²"], "about": "Plane-wave PAW DFT on slabs in the DFT code, with no zero-point terms. A learned potential proposed the structures, r²SCAN+rVV10 converged them, and any other method is a single point on those. This sort of step missed our check against measurements. Against 4 measured apparent activation energies, of silanes with silica's OH and of water with Al–CH₃, with zero-point terms added, r²SCAN+rVV10 was off by 0.27 eV on average (31% of their mean size), and too low in 2. On the same structures the error was 0.26 eV (30%) in HSE06-D3(BJ), 0.28 eV (33%) in rev-vdW-DF2, 0.48 eV (56%) in RPBE. Of 5 differences over 0.3 eV between those cases, r²SCAN+rVV10 had the right sign in 3, and was off by 0.45 eV (55%) on average. One reference was measured in supercritical CO₂, and one is our slope through two measured rates. No barrier of a metal precursor, or on a nitride, was checked. As a rough test of energies, one molecule's ligand exchanges in r²SCAN+rVV10 released this share of a whole cycle's measured heat, which includes the film's condensation: 72% for Al₂O₃. RPBE has no dispersion term, so can put a state that dispersion binds, as it does a large adsorbed molecule, far too high. The methods' agreement is therefore also counted without it."}], "members": [{"member": "Si(100)-(2×1), with one H on each dimer atom", "r²SCAN+rVV10": 1.56, "CCSD(T) on a cluster": 1.7, "HSE06-D3(BJ)": 1.4, "rev-vdW-DF2": 1.42, "RPBE": 2.6, "ωB97M-V": 1.67}, {"member": "amorphous SiO₂ with 4.1 OH per nm²", "note": "It lies at whichever site of one amorphous patch its own search chose, so a difference from another member can be that of their sites.", "r²SCAN+rVV10": 0.44, "CCSD(T) on a cluster": 0.56, "HSE06-D3(BJ)": 0.46, "rev-vdW-DF2": 0.48, "RPBE": 1.46, "ωB97M-V": 0.46}, {"member": "hydroxylated monoclinic HfO₂(-111), with 2.3 terminal OH and 2.3 bridging OH per nm²", "note": "Its value was withheld."}, {"member": "hydroxylated α-Al₂O₃(0001), with 15.3 bridging OH per nm²", "note": "Its own record lists a doubt.", "r²SCAN+rVV10": 1.24, "HSE06-D3(BJ)": 1.15, "rev-vdW-DF2": 1.23, "RPBE": 2.31, "ωB97M-V": 1.22}, {"member": "α-cristobalite SiO₂(101) with 4.9 single silanols per nm²", "r²SCAN+rVV10": 0.46, "CCSD(T) on a cluster": 0.56, "HSE06-D3(BJ)": 0.43, "rev-vdW-DF2": 0.48, "RPBE": 1.38, "ωB97M-V": 0.47}, {"member": "β-Si₃N₄(0001) with 6.0 NH₂ and 6.0 NH per nm²", "r²SCAN+rVV10": 0.6, "CCSD(T) on a cluster": 0.59, "HSE06-D3(BJ)": 0.5, "rev-vdW-DF2": 0.64, "RPBE": 1.83, "ωB97M-V": 0.63}], "agreement": {"margin": 0.03, "all methods but CCSD(T) on a cluster and RPBE": {"on_each_member's_sign": {"agree": 5, "disagree": 0}, "on_each_pair's_order": {"agree": 9, "disagree": 0, "too_close_to_tell": 1}}, "all methods": {"on_each_member's_sign": {"agree": 5, "disagree": 0}, "on_each_pair's_order": {"agree": 7, "disagree": 0, "too_close_to_tell": 3}}, "HSE06-D3(BJ) against r²SCAN+rVV10": {"on_each_member's_sign": {"agree": 5, "disagree": 0}, "on_each_pair's_order": {"agree": 9, "disagree": 0, "too_close_to_tell": 1}, "mean_difference": -0.072, "mean_absolute_difference_as_percent_of_the_mean_size": 9.3, "mean_absolute_difference_in_changes_between_members_as_percent_of_their_mean_size": 14.2}, "rev-vdW-DF2 against r²SCAN+rVV10": {"on_each_member's_sign": {"agree": 5, "disagree": 0}, "on_each_pair's_order": {"agree": 9, "disagree": 0, "too_close_to_tell": 1}, "mean_difference": -0.01, "mean_absolute_difference_as_percent_of_the_mean_size": 5.8, "mean_absolute_difference_in_changes_between_members_as_percent_of_their_mean_size": 13.6}, "ωB97M-V against r²SCAN+rVV10": {"on_each_member's_sign": {"agree": 5, "disagree": 0}, "on_each_pair's_order": {"agree": 9, "disagree": 0, "too_close_to_tell": 1}, "mean_difference": 0.03, "mean_absolute_difference_as_percent_of_the_mean_size": 4.4, "mean_absolute_difference_in_changes_between_members_as_percent_of_their_mean_size": 9.3}, "RPBE against r²SCAN+rVV10": {"on_each_member's_sign": {"agree": 5, "disagree": 0}, "on_each_pair's_order": {"agree": 9, "disagree": 0, "too_close_to_tell": 1}, "mean_difference": 1.06, "mean_absolute_difference_as_percent_of_the_mean_size": 122.8, "mean_absolute_difference_in_changes_between_members_as_percent_of_their_mean_size": 22.2}, "CCSD(T) on a cluster against r²SCAN+rVV10": {"on_each_member's_sign": {"agree": 4, "disagree": 0}, "on_each_pair's_order": {"agree": 3, "disagree": 0, "too_close_to_tell": 3}, "mean_difference": 0.0875, "mean_absolute_difference_as_percent_of_the_mean_size": 12.1, "mean_absolute_difference_in_changes_between_members_as_percent_of_their_mean_size": 13.4}}}, {"quantity": "the adsorption energy, in eV", "methods_and_checks": [{"for": ["Si(100)-(2×1), with one H on each dimer atom"], "about": "Plane-wave PAW DFT on slabs in the DFT code, with no zero-point terms. A learned potential proposed the structures, r²SCAN+rVV10 converged them, and any other method is a single point on those. This sort of step hasn't been checked against measurements. Where 17 of our saddles' energies from the gas were set against experiments, mostly for small molecules on silicon and metals, r²SCAN+rVV10 was off by 0.38 eV on average (70% of their mean size), and too low in 16. On the same structures the error was 0.30 eV (55%) in rev-vdW-DF2, 0.28 eV (51%) in RPBE. RPBE has no dispersion term, so can put a state that dispersion binds, as it does a large adsorbed molecule, far too high. The methods' agreement is therefore also counted without it. A value “on a cluster” is a hybrid's on the slab, corrected to the named method on a cluster that is cut from it, and so isn't independent of that hybrid's."}, {"for": ["amorphous SiO₂ with 4.1 OH per nm²", "α-cristobalite SiO₂(101) with 4.9 single silanols per nm²", "β-Si₃N₄(0001) with 6.0 NH₂ and 6.0 NH per nm²"], "about": "Plane-wave PAW DFT on slabs in the DFT code, with no zero-point terms. A learned potential proposed the structures, r²SCAN+rVV10 converged them, and any other method is a single point on those. This sort of step missed our check against measurements. Against 4 measured apparent activation energies, of silanes with silica's OH and of water with Al–CH₃, with zero-point terms added, r²SCAN+rVV10 was off by 0.27 eV on average (31% of their mean size), and too low in 2. On the same structures the error was 0.26 eV (30%) in HSE06-D3(BJ), 0.28 eV (33%) in rev-vdW-DF2, 0.48 eV (56%) in RPBE. Of 5 differences over 0.3 eV between those cases, r²SCAN+rVV10 had the right sign in 3, and was off by 0.45 eV (55%) on average. One reference was measured in supercritical CO₂, and one is our slope through two measured rates. No barrier of a metal precursor, or on a nitride, was checked. As a rough test of energies, one molecule's ligand exchanges in r²SCAN+rVV10 released this share of a whole cycle's measured heat, which includes the film's condensation: 72% for Al₂O₃. RPBE has no dispersion term, so can put a state that dispersion binds, as it does a large adsorbed molecule, far too high. The methods' agreement is therefore also counted without it. A value “on a cluster” is a hybrid's on the slab, corrected to the named method on a cluster that is cut from it, and so isn't independent of that hybrid's."}, {"for": ["hydroxylated monoclinic HfO₂(-111), with 2.3 terminal OH and 2.3 bridging OH per nm²", "hydroxylated α-Al₂O₃(0001), with 15.3 bridging OH per nm²"], "about": "Plane-wave PAW DFT on slabs in the DFT code, with no zero-point terms. A learned potential proposed the structures, r²SCAN+rVV10 converged them, and any other method is a single point on those. This sort of step missed our check against measurements. Against 4 measured apparent activation energies, of silanes with silica's OH and of water with Al–CH₃, with zero-point terms added, r²SCAN+rVV10 was off by 0.27 eV on average (31% of their mean size), and too low in 2. On the same structures the error was 0.26 eV (30%) in HSE06-D3(BJ), 0.28 eV (33%) in rev-vdW-DF2, 0.48 eV (56%) in RPBE. Of 5 differences over 0.3 eV between those cases, r²SCAN+rVV10 had the right sign in 3, and was off by 0.45 eV (55%) on average. One reference was measured in supercritical CO₂, and one is our slope through two measured rates. No barrier of a metal precursor, or on a nitride, was checked. As a rough test of energies, one molecule's ligand exchanges in r²SCAN+rVV10 released this share of a whole cycle's measured heat, which includes the film's condensation: 72% for Al₂O₃. RPBE has no dispersion term, so can put a state that dispersion binds, as it does a large adsorbed molecule, far too high. The methods' agreement is therefore also counted without it."}], "members": [{"member": "Si(100)-(2×1), with one H on each dimer atom", "r²SCAN+rVV10": -0.29, "CCSD(T) on a cluster": -0.38, "HSE06-D3(BJ)": -0.43, "rev-vdW-DF2": -0.31, "RPBE": 0.29, "ωB97M-V": -0.39}, {"member": "amorphous SiO₂ with 4.1 OH per nm²", "note": "It lies at whichever site of one amorphous patch its own search chose, so a difference from another member can be that of their sites.", "r²SCAN+rVV10": -0.81, "CCSD(T) on a cluster": -0.83, "HSE06-D3(BJ)": -0.96, "rev-vdW-DF2": -0.8, "RPBE": 0.15, "ωB97M-V": -0.84}, {"member": "hydroxylated monoclinic HfO₂(-111), with 2.3 terminal OH and 2.3 bridging OH per nm²", "note": "Its own record lists a doubt. Its barrier is out of a deeper well, in which a ligand has passed to the surface.", "r²SCAN+rVV10": -0.85, "HSE06-D3(BJ)": -0.95, "rev-vdW-DF2": -0.68, "RPBE": 0.31, "ωB97M-V": -0.9}, {"member": "hydroxylated α-Al₂O₃(0001), with 15.3 bridging OH per nm²", "note": "Its own record lists a doubt.", "r²SCAN+rVV10": -0.52, "HSE06-D3(BJ)": -0.62, "rev-vdW-DF2": -0.46, "RPBE": 0.18, "ωB97M-V": -0.55}, {"member": "α-cristobalite SiO₂(101) with 4.9 single silanols per nm²", "r²SCAN+rVV10": -0.56, "CCSD(T) on a cluster": -0.57, "HSE06-D3(BJ)": -0.66, "rev-vdW-DF2": -0.51, "RPBE": 0.11, "ωB97M-V": -0.58}, {"member": "β-Si₃N₄(0001) with 6.0 NH₂ and 6.0 NH per nm²", "r²SCAN+rVV10": -0.44, "CCSD(T) on a cluster": -0.47, "HSE06-D3(BJ)": -0.52, "rev-vdW-DF2": -0.4, "RPBE": 0.16, "ωB97M-V": -0.47}], "agreement": {"margin": 0.03, "all methods but CCSD(T) on a cluster and RPBE": {"on_each_member's_sign": {"agree": 6, "disagree": 0}, "on_each_pair's_order": {"agree": 13, "disagree": 1, "too_close_to_tell": 1}}, "all methods": {"on_each_member's_sign": {"agree": 0, "disagree": 6}, "on_each_pair's_order": {"agree": 5, "disagree": 5, "too_close_to_tell": 5}}, "HSE06-D3(BJ) against r²SCAN+rVV10": {"on_each_member's_sign": {"agree": 6, "disagree": 0}, "on_each_pair's_order": {"agree": 14, "disagree": 0, "too_close_to_tell": 1}, "mean_difference": -0.112, "mean_absolute_difference_as_percent_of_the_mean_size": 19.3, "mean_absolute_difference_in_changes_between_members_as_percent_of_their_mean_size": 11.9}, "rev-vdW-DF2 against r²SCAN+rVV10": {"on_each_member's_sign": {"agree": 6, "disagree": 0}, "on_each_pair's_order": {"agree": 14, "disagree": 1}, "mean_difference": 0.0517, "mean_absolute_difference_as_percent_of_the_mean_size": 10.1, "mean_absolute_difference_in_changes_between_members_as_percent_of_their_mean_size": 28.1}, "ωB97M-V against r²SCAN+rVV10": {"on_each_member's_sign": {"agree": 6, "disagree": 0}, "on_each_pair's_order": {"agree": 14, "disagree": 0, "too_close_to_tell": 1}, "mean_difference": -0.0433, "mean_absolute_difference_as_percent_of_the_mean_size": 7.5, "mean_absolute_difference_in_changes_between_members_as_percent_of_their_mean_size": 11.6}, "RPBE against r²SCAN+rVV10": {"on_each_member's_sign": {"agree": 0, "disagree": 6}, "on_each_pair's_order": {"agree": 6, "disagree": 5, "too_close_to_tell": 4}, "mean_difference": 0.778, "mean_absolute_difference_as_percent_of_the_mean_size": 134.6, "mean_absolute_difference_in_changes_between_members_as_percent_of_their_mean_size": 101.5}, "CCSD(T) on a cluster against r²SCAN+rVV10": {"on_each_member's_sign": {"agree": 4, "disagree": 0}, "on_each_pair's_order": {"agree": 6, "disagree": 0}, "mean_difference": -0.0375, "mean_absolute_difference_as_percent_of_the_mean_size": 7.1, "mean_absolute_difference_in_changes_between_members_as_percent_of_their_mean_size": 14.9}}}, {"quantity": "the reaction energy, in eV", "methods_and_checks": [{"for": ["Si(100)-(2×1), with one H on each dimer atom"], "about": "Plane-wave PAW DFT on slabs in the DFT code, with no zero-point terms. A learned potential proposed the structures, r²SCAN+rVV10 converged them, and any other method is a single point on those. This sort of step hasn't been checked against measurements. Where 17 of our saddles' energies from the gas were set against experiments, mostly for small molecules on silicon and metals, r²SCAN+rVV10 was off by 0.38 eV on average (70% of their mean size), and too low in 16. On the same structures the error was 0.30 eV (55%) in rev-vdW-DF2, 0.28 eV (51%) in RPBE. RPBE has no dispersion term, so can put a state that dispersion binds, as it does a large adsorbed molecule, far too high. The methods' agreement is therefore also counted without it. A value “on a cluster” is a hybrid's on the slab, corrected to the named method on a cluster that is cut from it, and so isn't independent of that hybrid's."}, {"for": ["amorphous SiO₂ with 4.1 OH per nm²", "α-cristobalite SiO₂(101) with 4.9 single silanols per nm²", "β-Si₃N₄(0001) with 6.0 NH₂ and 6.0 NH per nm²"], "about": "Plane-wave PAW DFT on slabs in the DFT code, with no zero-point terms. A learned potential proposed the structures, r²SCAN+rVV10 converged them, and any other method is a single point on those. This sort of step missed our check against measurements. Against 4 measured apparent activation energies, of silanes with silica's OH and of water with Al–CH₃, with zero-point terms added, r²SCAN+rVV10 was off by 0.27 eV on average (31% of their mean size), and too low in 2. On the same structures the error was 0.26 eV (30%) in HSE06-D3(BJ), 0.28 eV (33%) in rev-vdW-DF2, 0.48 eV (56%) in RPBE. Of 5 differences over 0.3 eV between those cases, r²SCAN+rVV10 had the right sign in 3, and was off by 0.45 eV (55%) on average. One reference was measured in supercritical CO₂, and one is our slope through two measured rates. No barrier of a metal precursor, or on a nitride, was checked. As a rough test of energies, one molecule's ligand exchanges in r²SCAN+rVV10 released this share of a whole cycle's measured heat, which includes the film's condensation: 72% for Al₂O₃. RPBE has no dispersion term, so can put a state that dispersion binds, as it does a large adsorbed molecule, far too high. The methods' agreement is therefore also counted without it. A value “on a cluster” is a hybrid's on the slab, corrected to the named method on a cluster that is cut from it, and so isn't independent of that hybrid's."}, {"for": ["hydroxylated monoclinic HfO₂(-111), with 2.3 terminal OH and 2.3 bridging OH per nm²", "hydroxylated α-Al₂O₃(0001), with 15.3 bridging OH per nm²"], "about": "Plane-wave PAW DFT on slabs in the DFT code, with no zero-point terms. A learned potential proposed the structures, r²SCAN+rVV10 converged them, and any other method is a single point on those. This sort of step missed our check against measurements. Against 4 measured apparent activation energies, of silanes with silica's OH and of water with Al–CH₃, with zero-point terms added, r²SCAN+rVV10 was off by 0.27 eV on average (31% of their mean size), and too low in 2. On the same structures the error was 0.26 eV (30%) in HSE06-D3(BJ), 0.28 eV (33%) in rev-vdW-DF2, 0.48 eV (56%) in RPBE. Of 5 differences over 0.3 eV between those cases, r²SCAN+rVV10 had the right sign in 3, and was off by 0.45 eV (55%) on average. One reference was measured in supercritical CO₂, and one is our slope through two measured rates. No barrier of a metal precursor, or on a nitride, was checked. As a rough test of energies, one molecule's ligand exchanges in r²SCAN+rVV10 released this share of a whole cycle's measured heat, which includes the film's condensation: 72% for Al₂O₃. RPBE has no dispersion term, so can put a state that dispersion binds, as it does a large adsorbed molecule, far too high. The methods' agreement is therefore also counted without it."}], "members": [{"member": "Si(100)-(2×1), with one H on each dimer atom", "r²SCAN+rVV10": 0.84, "CCSD(T) on a cluster": 0.73, "HSE06-D3(BJ)": 0.59, "rev-vdW-DF2": 0.73, "RPBE": 1.19, "ωB97M-V": 0.81}, {"member": "amorphous SiO₂ with 4.1 OH per nm²", "note": "In RPBE another of its products lies lower. It lies at whichever site of one amorphous patch its own search chose, so a difference from another member can be that of their sites.", "r²SCAN+rVV10": -0.32, "HSE06-D3(BJ)": -0.37, "rev-vdW-DF2": -0.29, "RPBE": 0.27, "ωB97M-V": -0.35}, {"member": "hydroxylated monoclinic HfO₂(-111), with 2.3 terminal OH and 2.3 bridging OH per nm²", "note": "Its own record lists a doubt. Its barrier is out of a deeper well, in which a ligand has passed to the surface.", "r²SCAN+rVV10": -0.36, "HSE06-D3(BJ)": -0.5, "rev-vdW-DF2": -0.26, "RPBE": 0.39, "ωB97M-V": -0.45}, {"member": "hydroxylated α-Al₂O₃(0001), with 15.3 bridging OH per nm²", "note": "Its own record lists a doubt.", "r²SCAN+rVV10": 0.13, "HSE06-D3(BJ)": 0.02, "rev-vdW-DF2": 0.19, "RPBE": 1.14, "ωB97M-V": 0.03}, {"member": "α-cristobalite SiO₂(101) with 4.9 single silanols per nm²", "r²SCAN+rVV10": -0.3, "HSE06-D3(BJ)": -0.38, "rev-vdW-DF2": -0.27, "RPBE": 0.18, "ωB97M-V": -0.36}, {"member": "β-Si₃N₄(0001) with 6.0 NH₂ and 6.0 NH per nm²", "r²SCAN+rVV10": 0.34, "CCSD(T) on a cluster": 0.21, "HSE06-D3(BJ)": 0.2, "rev-vdW-DF2": 0.35, "RPBE": 0.99, "ωB97M-V": 0.27}], "agreement": {"margin": 0.03, "all methods but CCSD(T) on a cluster and RPBE": {"on_each_member's_sign": {"agree": 5, "disagree": 0, "too_close_to_tell": 1}, "on_each_pair's_order": {"agree": 12, "disagree": 0, "too_close_to_tell": 3}}, "all methods": {"on_each_member's_sign": {"agree": 2, "disagree": 3, "too_close_to_tell": 1}, "on_each_pair's_order": {"agree": 11, "disagree": 3, "too_close_to_tell": 1}}, "HSE06-D3(BJ) against r²SCAN+rVV10": {"on_each_member's_sign": {"agree": 5, "disagree": 0, "too_close_to_tell": 1}, "on_each_pair's_order": {"agree": 14, "disagree": 0, "too_close_to_tell": 1}, "mean_difference": -0.128, "mean_absolute_difference_as_percent_of_the_mean_size": 33.6, "mean_absolute_difference_in_changes_between_members_as_percent_of_their_mean_size": 14.4}, "rev-vdW-DF2 against r²SCAN+rVV10": {"on_each_member's_sign": {"agree": 6, "disagree": 0}, "on_each_pair's_order": {"agree": 12, "disagree": 0, "too_close_to_tell": 3}, "mean_difference": 0.02, "mean_absolute_difference_as_percent_of_the_mean_size": 14.8, "mean_absolute_difference_in_changes_between_members_as_percent_of_their_mean_size": 14.3}, "ωB97M-V against r²SCAN+rVV10": {"on_each_member's_sign": {"agree": 5, "disagree": 0, "too_close_to_tell": 1}, "on_each_pair's_order": {"agree": 14, "disagree": 0, "too_close_to_tell": 1}, "mean_difference": -0.0633, "mean_absolute_difference_as_percent_of_the_mean_size": 16.6, "mean_absolute_difference_in_changes_between_members_as_percent_of_their_mean_size": 6.4}, "RPBE against r²SCAN+rVV10": {"on_each_member's_sign": {"agree": 3, "disagree": 3}, "on_each_pair's_order": {"agree": 11, "disagree": 3, "too_close_to_tell": 1}, "mean_difference": 0.638, "mean_absolute_difference_as_percent_of_the_mean_size": 167.2, "mean_absolute_difference_in_changes_between_members_as_percent_of_their_mean_size": 49.6}, "CCSD(T) on a cluster against r²SCAN+rVV10": {"on_each_member's_sign": {"agree": 2, "disagree": 0}, "on_each_pair's_order": {"agree": 1, "disagree": 0}, "mean_difference": -0.12, "mean_absolute_difference_as_percent_of_the_mean_size": 20.3, "mean_absolute_difference_in_changes_between_members_as_percent_of_their_mean_size": 4.0}}}]}